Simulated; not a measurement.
{"property": "core-level binding energies and their shifts (XPS)", "surface": "bare Co(0001)", "species": "NH3 (ammonia), adsorbed whole. Its N is bonded to 1 Co of the surface.", "structure_from": "r²SCAN+rVV10 in our DFT code relaxed it, after a search with a learned potential. It's the lowest structure found in which the adsorbate stays whole, and its reactions, which may lead lower, weren't searched for. In that functional it lies at -0.98 eV from the clean slab and the free adsorbate.", "series": ["Core levels after adsorption of the hydrides of C, N, O and F on bare Co(0001), changing the element", "Core levels after adsorption of the hydrides of group 15 on bare Co(0001), changing the element", "Core levels after adsorption of ammonia and the methylamines on bare Co(0001), changing the number of methyl groups", "Core levels after adsorption of ammonia and the primary amines, RNH2, on bare Co(0001), changing the group R", "Core levels after adsorption of NHx on bare Co(0001), changing the number of H", "Core levels after adsorption of NH3 on the close-packed faces of bare metals, changing the metal", "Core levels after adsorption of NH3 on the metals, nitrides and oxides that meet in selective deposition, changing the surface"], "slab": "The slab was cut from the bulk crystal, with 4 atomic layers. The lowest 2 are held at the bulk's places. Here its cell has 64 Co, N and 3 H in all, on 0.84 nm², which makes 1.19 of the added species per nm².", "definition": "A binding energy is the energy that takes one electron out of that atom's core shell, with the other electrons relaxed and the nuclei held, as in the main line of an X-ray photoelectron spectrum (XPS). It counts from the Fermi level. For a shift from a gas, the clean face's work function is added. A shift is this line less the other, so that a positive one is a higher binding energy. Its initial-state part is the change in the depth of the shell's Kohn–Sham level without a hole, and its final-state part is the rest, which is negative where the hole is better screened. Satellites, multiplets and vibrations are left out.", "method": "Plane-wave PAW DFT in VASP 6.6.1, in r²SCAN, RPBE and PBEsol, all on that one structure, with a cutoff of 450 eV, real-space projectors, Gaussian smearing of 0.15 eV, a shifted 3×3 mesh, and the Coulomb kernel cut off across the vacuum. The PAW files are Co, N_GW and H. Each energy is the difference of two self-consistent total energies, with and without the hole (ΔSCF). The hole is spherical and has no spin, and the rest of the core is frozen. The runs are spin-polarised, with a free moment. The electron goes to the Fermi level. Our own classical correction, for a charge and its mirror image with the calculated dipole, takes out the repulsion of the hole's periodic images. Charges are Bader's, from critic2, and count the hole's own. They're only a rough guide to a shift, since a hole makes its atom's basin swell, and the border between two atoms of one element moves easily. So a species' gain of Bader electrons overstates what the hole draws from the slab, most of all where its atom is bonded to the surface. A bond here is a distance within about 0.4 Å of the sum of two covalent radii.", "scale": "The calculation gives only differences, so each functional is made to match one measured line of each element, which no shift depends on: N 1s at 405.52 eV in NH3 gas (as given by Jana and Herbert, 2023); Co 2p3/2 at 778.06 eV from the Fermi level in CoTe₂ (as given by Shelke et al., 2025).", "known_errors": "Our lab check was on faces of metals, clean and with atoms or small molecules. r²SCAN missed 19 measured shifts of the substrate's own top atoms by 0.07 eV on average, or 20% of their mean size (RPBE by 0.06 eV and PBEsol by 0.06 eV), and by 0.1 at most, and had the right sign in 15 of the 15 of 0.2 eV or more. It missed 34 binding energies by 0.20 eV on average, or 0.05% (RPBE by 0.26 eV and PBEsol by 0.27 eV), and by 0.7 at most. In a change of those from one species or surface to another it missed by 0.29 eV, or 23% of the changes' mean size. That met our own marks. The scale of Co is set in a metallic crystal, and carries over to other materials less well. On such scales r²SCAN's binding energies of gases were off from measurements by -0.1 to +0.1 eV for Sn, -1.2 to -0.3 eV for Ti, -1.1 to -0.3 eV for Cr, +0.3 to +0.4 eV for Fe and +0.2 to +0.9 eV for Co (at most 0.3%), and no other element was tested. A distance between such a line and another element's has that error too, and shifts between like compounds should be surer. On the molecules by which we chose the PAW files, r²SCAN's shifts differed on average from those of all-electron PySCF, whose whole core relaxes, by 0.04 eV for N (1%; 8 molecules; 0.02 eV in the final-state part alone) and 0.04 eV for Co (5%; 2 molecules; 0.17 eV in the final-state part alone). In tests on Al, Cu or Ru, a line moved by 0.02 eV on average and 0.07 at most with the holes twice as far apart, at the same coverage (6 holes, in PBEsol); by 0.01 eV on average and 0.02 at most with a finer k-mesh (6 holes, in PBEsol); by 0.04 eV on average and 0.14 at most with a cutoff of 600 eV and exact projectors (6 holes, in r²SCAN). At the top of a tall species the holes' distance moved one by 0.11 eV. No thicker slab of a metal was tested. No shift of a surface species from a free molecule was checked against measurements, and such a one also has the error of the face's vacuum level. The lines are for this coverage, and include the field of the species in the other cells. In three PBEsol tests outside metals, a quarter of the coverage moved a line by 0.14 to 0.37 eV, or 14 to 27% of the species' change to the vacuum level. A line also depends on its structure: bonds 0.02 Å shorter moved one molecule's Hf 4f by 0.22 eV.", "substrate": {"about": "Its own lines are of a hole in a supercell of 36 atoms of the bulk crystal, at the slab's calculated lattice. The scales' crystals have lattices of their own, so even a pure metal's line can differ a little from the one that sets its scale.", "binding_energy_eV": {"Co 2p3/2": {"r²SCAN": 778.42, "RPBE": 778.29, "PBEsol": 778.35}}, "clean_face's_work_function_eV": {"r²SCAN": 5.01, "RPBE": 4.78, "PBEsol": 5.1}, "work_function_with_the_species_in_r²SCAN_eV": 3.97}, "lines": [{"line": "N 1s", "atom": "N1", "which_is": "N in NH3, bonded to 3 H, and to Co of the surface", "atoms_like_it_with_itself": 1, "bond_lengths_ang": {"H": [1.02, 1.02, 1.02], "surface Co": [2.09]}, "height_over_the_clean_face's_outermost_heavy_atom_ang": 2.3, "binding_energy_eV": {"r²SCAN": 399.94, "RPBE": 399.98, "PBEsol": 399.93}, "shifts": [{"from": "free NH3's N bonded to 3 H", "eV": {"r²SCAN": -0.57, "RPBE": -0.76, "PBEsol": -0.49}, "initial-state_part_in_r²SCAN_eV": 2.83, "final-state_part_in_r²SCAN_eV": -3.4}], "in_r²SCAN": {"bader_charge_without_and_with_the_hole_e": [-1.21, -1.33], "species'_gain_of_bader_electrons_with_the_hole": 0.47, "correction_for_the_hole's_images_already_included_eV": -0.03}}, {"line": "Co 2p3/2", "atom": "Co2", "which_is": "surface Co bonded to 9 Co, and to N of the species", "atoms_like_it_with_itself": 1, "bond_lengths_ang": {"Co": "2.49 to 2.52", "species N": [2.09]}, "height_over_the_clean_face's_outermost_heavy_atom_ang": 0.2, "doubt": "The atom has a moment, so its measured line is split by the hole's spin, and this is only about the mean of those parts.", "binding_energy_eV": {"r²SCAN": 778.34, "RPBE": 778.19, "PBEsol": 778.25}, "shifts": [{"from": "the substrate's own line", "eV": {"r²SCAN": -0.08, "RPBE": -0.1, "PBEsol": -0.1}, "initial-state_part_in_r²SCAN_eV": -0.16, "final-state_part_in_r²SCAN_eV": 0.08}], "in_r²SCAN": {"bader_charge_without_and_with_the_hole_e": [0.15, 0.04], "moment_without_and_with_the_hole_muB": [1.81, 0.55], "correction_for_the_hole's_images_already_included_eV": 0.0}}], "agreement_of_the_functionals": {"shifts_whose_sign_they_agree_on": 1, "shifts_whose_sign_they_disagree_on": 0, "other_shifts_within_0.1_eV_of_zero_in_one_or_more": 1, "their_mean_span": "0.15 eV, or 46% of the shifts' mean size"}, "clean_face's_top_atoms'_binding_energies_in_r²SCAN_eV": ["Co bonded to 9 Co, 0.0 Å deep: 778.28", "Co bonded to 12 Co, 1.9 Å deep: 778.47"], "structure": {"about": "In Å, with z along the outward normal. The atoms with lines are numbered, and the rest of the species and the slab's nearest atoms follow.", "cell_ang": [[9.853, 0.0, 0.0], [-4.927, 8.533, 0.0], [0.0, 0.0, 19.0]], "atoms": ["N1 0.00 0.00 0.00", "Co2 0.00 0.00 -2.09", "H -0.83 -0.46 0.36", "H 0.02 0.95 0.36", "H 0.81 -0.49 0.36", "Co -1.24 2.15 -2.31", "Co 1.24 -2.15 -2.31", "Co 2.48 0.00 -2.31", "Co 1.24 2.15 -2.31", "Co -2.48 0.00 -2.31", "Co -1.24 -2.15 -2.31", "Co -1.22 0.70 -4.19", "Co -0.01 -1.40 -4.19", "Co 1.21 0.70 -4.19", "Co 2.46 -1.42 -4.22", "Co -0.01 2.85 -4.23", "Co -2.47 -1.42 -4.23"]}, "run_times": ["the ground state of a slab in VASP, in PBEsol and then RPBE and then r²SCAN (68 atoms): 6,728 s on 16 vCPUs (AMD EPYC).", "a core hole of a slab in VASP, in PBEsol and then RPBE and then r²SCAN, 2 runs (68 atoms): 4,773 to 5,988 s each on 16 vCPUs (AMD EPYC)."]}